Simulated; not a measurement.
{"formula": "BaMnGe2Cl8", "space_group": "P-1", "property": "Bader charges", "method": {"name": "r²SCAN+U+rVV10 (U = 1.7 eV on Mn), with Bader's analysis of the density", "program": "our DFT code", "known_error": "In our tests on over 100 crystals, our DFT code's and VASP's mean charges of an element differed by 0.01 e in the median, and by about 0.3 e at most, in perchlorates, where our DFT code's match a calculation with all the electrons."}, "notes": ["Sites are numbered by element in the order of the structure's list, and are given only where an element's atoms differ by 0.05 e or more.", "A Bader charge is not an oxidation state: in a salt it's usually smaller, and in an alloy it also counts how the atoms share the space.", "Our own script averages the atoms' charges, and gives any maximum of the density on a bond between two like atoms of a non-metal or metalloid to those atoms.", "The remaining notes are on the crystal's structure and ground state.", "In our tests on five chlorides and bromides, the gap in r²SCAN with a U was up to 1.5 eV too narrow.", "r²SCAN+U+rVV10 can choose the wrong magnetic order, or give one to a crystal that really has none."], "caution": "The crystal's structure or ground state is in some doubt; see the notes after the results.", "structure": {"cell": {"a": 5.705, "b": 7.313, "c": 8.251, "alpha": 81.71, "beta": 84.59, "gamma": 72.38}, "sites": [["Ba", "1a", 0, 0, 0], ["Mn", "1b", 0, 0, 0.5], ["Ge", "2i", 0.4012, 0.3475, 0.6736], ["Cl", "2i", 0.0023, 0.2903, 0.6682], ["Cl", "2i", 0.2078, 0.7518, 0.7165], ["Cl", "2i", 0.3743, 0.9975, 0.3184], ["Cl", "2i", 0.3875, 0.2935, 0.9567]], "relaxed_in": "r²SCAN+U+rVV10 (U = 1.7 eV on Mn)", "starting_structure": "a calculated one from the Alexandria database"}, "values": {"mean_charges_e": {"Ba": 1.66, "Mn": 1.45, "Ge": 1.16, "Cl": -0.68}, "charges_of_unlike_sites_e": {"Cl1": -0.68, "Cl2": -0.73, "Cl3": -0.67, "Cl4": -0.63}, "mean_basin_volumes_Å3": {"Ba": 27.7, "Mn": 11.4, "Ge": 19.7, "Cl": 30.0}}, "ground_state": {"method": "r²SCAN+U+rVV10", "program": "our DFT code", "energy_above_hull_meV_per_atom": 58, "magnetic_order": "ferromagnetic", "kind_of_order_is_decided_in_this_method": false}, "notes_on_the_results": {"notes": ["The remaining notes are on the crystal's structure and ground state.", "The magnetic order is undecided, since the lowest states are too close to rank with confidence.", "The gap depends on the order: in r²SCAN+U+rVV10 and on the same k-points, another state, with opposed spins and no net moment, has a gap that is 0.05 eV wider."]}, "run_times": {"this_property": ["Our DFT code, r²SCAN+U+rVV10 single point with Bader charges (12 atoms, 144 k-points, spin-polarised): 77 s on 16 vCPUs (Intel Xeon)."]}}